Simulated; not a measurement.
{"series": "Se on Ge's site in different crystals, at a charge of +1, as a scatterer of heat", "what_changes": "the host, in order of its own conductivity", "about": "These values are gathered from the members' own records, and the series may have further members that aren't given here. A pair of members is compared in the methods that have both. The methods disagree on it if two put it in opposite orders, each by more than any stated margin, and it's otherwise too close to tell if one is within that margin. Signs are counted likewise. A percentage is null where the mean size is within the margin. Agreement between methods doesn't show that they're right.", "quantities": [{"quantity": "the thermal resistivity that 1e20 defects per cm³ add at 300 K, in m K/kW", "methods_and_checks": ["Each value is from VASP's force constants in that method, our T-matrix for one defect, and phono3py's Boltzmann equation, with our own sum over the three lowest branches. HSE06 and PBEsol take part of their force constants from r²SCAN, so the three aren't independent. Scattering by free carriers is left out, and for dopants that give them the measured added resistivity is typically four times r²SCAN's. For other impurities r²SCAN's is typically off by a factor of 1.6, either way. Both missed our pass mark of 1.5. Defects nearly always lower the conductivity, so the tally of signs says little here."], "members": [{"member": "Ge", "note": "It's rough in HSE06 and PBEsol, for a reason that its own record gives.", "r²SCAN": 11.2, "HSE06": 10.6, "PBEsol": 9.47}, {"member": "ordered SiGe", "note": "It's rough in HSE06 and PBEsol, for a reason that its own record gives.", "r²SCAN": 15.5, "HSE06": 14.0, "PBEsol": 12.5}], "agreement": {"all methods": {"on_each_member's_sign": {"agree": 2, "disagree": 0}, "on_each_pair's_order": {"agree": 1, "disagree": 0}}, "HSE06 against r²SCAN": {"on_each_member's_sign": {"agree": 2, "disagree": 0}, "on_each_pair's_order": {"agree": 1, "disagree": 0}, "mean_difference": -1.05, "mean_absolute_difference_as_percent_of_the_mean_size": 7.9, "mean_absolute_difference_in_changes_between_members_as_percent_of_their_mean_size": 20.9}, "PBEsol against r²SCAN": {"on_each_member's_sign": {"agree": 2, "disagree": 0}, "on_each_pair's_order": {"agree": 1, "disagree": 0}, "mean_difference": -2.36, "mean_absolute_difference_as_percent_of_the_mean_size": 17.7, "mean_absolute_difference_in_changes_between_members_as_percent_of_their_mean_size": 29.5}}}, {"quantity": "the fall in the conductivity, as a mean over directions, at 300 K with 1e20 defects per cm³, in per cent", "methods_and_checks": ["Each value is from VASP's force constants in that method, our T-matrix for one defect, and phono3py's Boltzmann equation, with our own sum over the three lowest branches. HSE06 and PBEsol take part of their force constants from r²SCAN, so the three aren't independent. Scattering by free carriers is left out, and for dopants that give them the measured added resistivity is typically four times r²SCAN's. For other impurities r²SCAN's is typically off by a factor of 1.6, either way. Both missed our pass mark of 1.5. Defects nearly always lower the conductivity, so the tally of signs says little here."], "members": [{"member": "Ge", "note": "It's rough in HSE06 and PBEsol, for a reason that its own record gives.", "r²SCAN": 39.3, "HSE06": 40.2, "PBEsol": 31.4}, {"member": "ordered SiGe", "note": "It's rough in HSE06 and PBEsol, for a reason that its own record gives.", "r²SCAN": 66.5, "HSE06": 65.1, "PBEsol": 57.3}], "agreement": {"margin": 1.0, "all methods": {"on_each_member's_sign": {"agree": 2, "disagree": 0}, "on_each_pair's_order": {"agree": 1, "disagree": 0}}, "HSE06 against r²SCAN": {"on_each_member's_sign": {"agree": 2, "disagree": 0}, "on_each_pair's_order": {"agree": 1, "disagree": 0}, "mean_difference": -0.25, "mean_absolute_difference_as_percent_of_the_mean_size": 2.2, "mean_absolute_difference_in_changes_between_members_as_percent_of_their_mean_size": 8.5}, "PBEsol against r²SCAN": {"on_each_member's_sign": {"agree": 2, "disagree": 0}, "on_each_pair's_order": {"agree": 1, "disagree": 0}, "mean_difference": -8.55, "mean_absolute_difference_as_percent_of_the_mean_size": 16.2, "mean_absolute_difference_in_changes_between_members_as_percent_of_their_mean_size": 4.8}}}, {"quantity": "the guest's mean stiffness against being moved alone, as a change in per cent from that of the atom that it replaces", "methods_and_checks": ["Each value is from VASP's force constants in that method, our T-matrix for one defect, and phono3py's Boltzmann equation, with our own sum over the three lowest branches. HSE06 and PBEsol take part of their force constants from r²SCAN, so the three aren't independent. Scattering by free carriers is left out, and for dopants that give them the measured added resistivity is typically four times r²SCAN's. For other impurities r²SCAN's is typically off by a factor of 1.6, either way. Both missed our pass mark of 1.5."], "members": [{"member": "Ge", "note": "It's rough in HSE06 and PBEsol, for a reason that its own record gives.", "r²SCAN": -54.0, "HSE06": -51.0, "PBEsol": -48.0}, {"member": "ordered SiGe", "note": "It's rough in HSE06 and PBEsol, for a reason that its own record gives.", "r²SCAN": -54.0, "HSE06": -52.0, "PBEsol": -50.0}], "agreement": {"margin": 2.0, "all methods": {"on_each_member's_sign": {"agree": 2, "disagree": 0}, "on_each_pair's_order": {"agree": 0, "disagree": 0, "too_close_to_tell": 1}}, "HSE06 against r²SCAN": {"on_each_member's_sign": {"agree": 2, "disagree": 0}, "on_each_pair's_order": {"agree": 0, "disagree": 0, "too_close_to_tell": 1}, "mean_difference": 2.5, "mean_absolute_difference_as_percent_of_the_mean_size": 4.6, "mean_absolute_difference_in_changes_between_members_as_percent_of_their_mean_size": null}, "PBEsol against r²SCAN": {"on_each_member's_sign": {"agree": 2, "disagree": 0}, "on_each_pair's_order": {"agree": 0, "disagree": 0, "too_close_to_tell": 1}, "mean_difference": 5.0, "mean_absolute_difference_as_percent_of_the_mean_size": 9.3, "mean_absolute_difference_in_changes_between_members_as_percent_of_their_mean_size": null}}}]}